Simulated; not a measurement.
{"formula": "Cd2ZnO3", "space_group": "Imm2", "property": "point defect", "of": {"defect": "Li on Zn's site"}, "method": {"name": "HSE06 supercell at one k-point, with the atoms held where r²SCAN left them after a search in PBEsol, and corrected for its size", "program": "VASP 6.6.1, with our DFT code for the band gap and the permittivities, and pydefect 0.10.1 for the correction"}, "notes": ["This Li has no valence electron left to give once the defect's charge is −1, so at +1 the further holes are on the host's atoms. Only the nearest neighbours are listed, so longer bonds may be left out.", "The remaining notes are on the crystal's structure and ground state.", "The gap of an oxide of Zn, Cd, In or tetravalent Sn in r²SCAN is often half the real one."], "caution": "Some of these results are doubtful; see the notes after them.", "values": {"host_band_gap_eV": 1.26, "stable_charges": [1, -1], "transition_levels": [{"charges": "+1/-1", "above_valence_band_eV": 0.37, "below_conduction_band_eV": 0.89}]}, "structure": {"cell": {"a": 3.42, "b": 10.414, "c": 4.924}, "sites": [["Cd", "4d", 0, 0.3369, 0], ["Zn", "2a", 0, 0, 0.0044], ["O", "2b", 0, 0.5, 0.7157], ["O", "4d", 0, 0.1548, 0.7773]], "relaxed_in": "r²SCAN", "starting_structure": "a calculated one from the Alexandria database"}, "ground_state": {"method": "r²SCAN", "program": "our DFT code", "energy_above_hull_meV_per_atom": 77, "magnetic_order": "none"}, "notes_on_the_results": {"notes": ["Charges from +1 to −1 were calculated, in a supercell of 54 atoms whose images lie 10.3 Å apart. There, at one mean-value k-point, away from Γ, VASP relaxed ten defect structures with PBEsol, and then, with r²SCAN, the best at each charge that the defect held. A relaxation stops, often at its first step in the second functional, once it is predicted to gain under 4 meV more in the first or 8 meV in the second, and that gain is counted. One that runs out of steps may have up to 50 meV left. The size correction (after Kumagai and Oba) uses a static permittivity of 11.1 to 11.8 by axis, from our DFT code's perturbation theory with r²SCAN. That functional gives this crystal a direct gap of only 0.23 eV, so the permittivity is a rough one, from a coarse k-mesh that avoids the points of high symmetry.", "VASP then ran HSE06 on two of the defect's structures and on the perfect cell, with the atoms held. Those are the states that were stable in r²SCAN or might become so, and the hybrid hasn't tested any other charge. The valence-band top is the perfect cell's highest level, moved by r²SCAN's step from its k-point to the true top, and the gap of 1.3 eV is HSE06's by our DFT code.", "As the Fermi level rises through the gap, the defect's charge goes from +1 to −1. (+1/−1) lies 0.37 eV above the valence-band top and 0.89 eV below the conduction-band bottom. It takes more than one electron at once (negative U), and there the charge 0 lies 0.30 eV higher by a hydrogen-like estimate.", "Counting from the valence-band top, the study from r²SCAN's energies, in the same gap, has (+1/−1) at 0.24 eV.", "At a charge of −1, it has 4 O at 1.94 to 2.05 Å, where Zn had 4 O at 1.96 to 2.00 Å. At a charge of +1, it has 4 O at 1.93 Å, where Zn had 4 O at 1.96 to 2.00 Å, and lies 0.4 Å off the site, and 2 O atoms have moved 0.9 Å off their sites, and two O have formed a bond of 1.52 Å.", "At a charge of +1, HSE06 leaves a force of 0.9 eV/Å, net of any in the perfect cell, on an atom, so that state might gain up to some tenths of an eV by relaxing."], "on_the_method": {"known_error": "Only two deep acceptors' levels were checked, which were 0.06 and 0.13 eV deeper than measured."}}, "run_times": {"this_property": ["Our DFT code, r²SCAN single point (6 atoms, 120 k-points): 5 s on 4 vCPUs (Intel Xeon 6975P-C).", "Our DFT code, HSE06 single point (6 atoms, 243 k-points): 35 s on 16 vCPUs (AMD EPYC).", "Our DFT code, r²SCAN single point with band energies (6 atoms, 243 k-points, bands at 4 k-points): 11 s on 4 vCPUs (Intel Xeon 6975P-C).", "Our DFT code, r²SCAN DFPT permittivity and Born charges with their ground state (6 atoms, 135 k-points): 6.2 min on 4 vCPUs (AMD EPYC 7R32).", "Our DFT code, r²SCAN DFPT Γ-point phonons with their ground state (6 atoms, 135 k-points): 12 min on 4 vCPUs (Intel Xeon 6975P-C).", "pydefect, finite-size charge corrections, 13 runs: 2 to 3 s each on 4 vCPUs, summing to 37 s.", "Its runs, timed or not, include those on the perfect crystal, and the semilocal search for the defect's structures."]}}